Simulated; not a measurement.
{"formula": "Ca2PtInO6", "space_group": "P2_1/c", "property": "magnetic moments under pressure", "method": {"name": "r²SCAN, from cells of slightly less and more volume with the shape and atoms relaxed, at 0 K", "program": "dft", "known_error": "In our tests of r²SCAN on three strongly magnetic metals, the net moment's fall with pressure was within 12% of the measured one in two of them, but three times too small in YFe₂, and in 29 crystals whose d ln m/d ln V was 1 or more, another meta-GGA found no magnetic order in half, and typically differed by a factor of two in the rest."}, "notes": ["The values leave out spin–orbit coupling.", "The remaining notes are on the crystal's structure and ground state.", "Without a U, r²SCAN can turn an insulating oxide or halide with moments into a metal.", "r²SCAN can give a metal moments that are too large, or that the real one lacks, and can choose the wrong order."], "caution": "The crystal's structure or ground state is in some doubt; see the notes after the results.", "values": {"log_moment_slope_with_log_volume": 2.15, "hydrostatic_bulk_modulus_GPa": 160}, "structure": {"cell": {"a": 5.479, "b": 5.702, "c": 9.538, "beta": 124.68}, "sites": [["Ca", "4e", 0.233, 0.0617, 0.75], ["Pt", "2a", 0, 0, 0], ["In", "2d", 0.5, 0, 0.5], ["O", "4e", 0.1217, 0.2087, 0.4407], ["O", "4e", 0.2391, 0.6892, 0.444], ["O", "4e", 0.3495, 0.0417, 0.239]], "relaxed_in": "r²SCAN", "starting_structure": "a calculated one from the Alexandria database"}, "ground_state": {"method": "r²SCAN", "program": "dft", "energy_above_hull_meV_per_atom": 52, "magnetic_order": "ferromagnetic", "kind_of_order_is_decided_in_this_method": false}, "notes_on_the_results": {"notes": ["With 2% less and more volume (steps of 0.02 in ln V), and the shape and atoms relaxed, in the same magnetic order, the pressure changes by +3.32 and −3.06 GPa, which is a bulk modulus of 160 GPa. Each 1% of volume changes a by 0.39%, b by 0.25% and c by 0.36%, and the angles too.", "The integral of the spin density's size, which is 0.10 μB per atom, changes by −4.78% when squeezed and by +3.81% when stretched, so d ln m/d ln V is 2.15. The net moment changes by −0.041 and +0.032 μB per formula unit.", "The remaining notes are on the crystal's structure and ground state.", "The magnetic order is undecided, since the lowest states are too close to rank with confidence.", "The moments vanish in a run with spin–orbit coupling, so the magnetic order that is given may exist only without it."]}, "run_times": {"this_property": ["r²SCAN relaxation in a fixed cell, 9 runs (20 atoms, 378 k-points, spin-polarised): from 46 s (1 step) to 1.7 min (4 steps) on 16 vCPUs (AMD EPYC), summing to 11 min."]}}